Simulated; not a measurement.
{"title": "On amorphous HfF₄, Zn(C₂H₅)₂ hands one C₂H₅ to one Hf atom, and leaves with one of the surface's halogen atoms", "sort": "barrier of a ligand exchange", "process": "A model of a step in thermal atomic layer etching. Materials and reagents are varied systematically, so this pair needn't be a known or workable etch.", "equation": "F* + Zn(C₂H₅)₂ → C₂H₅* + ZnF(C₂H₅)", "notation": "A star marks what is bound to the surface. Each gas is the one written molecule, though some would condense or form dimers, as those of Al and Ga do strongly.", "surface": "amorphous HfF₄. The reacting atom is one of the top Hf atoms, chosen for its low coordination. It starts with 6 F as neighbours, of which 2 F are terminal. Only paths that hand the ligand to that atom were searched.", "series": [{"series": "On fluorides and fluorinated surfaces, Zn(C₂H₅)₂ hands one C₂H₅ to a metal atom, and leaves with one of the surface's halogen atoms", "what_changes": "the surface", "here": "amorphous HfF₄"}, {"series": "On surfaces of HfF₄, Zn(C₂H₅)₂ hands one C₂H₅ to a metal atom, and leaves with one of the surface's halogen atoms", "what_changes": "the face or the site", "here": "amorphous HfF₄"}], "method": {"slab": "The slab is the lowest of 16 melts that were quenched within about 25 ps by the learned potential PET-MAD with D3(BJ). Both its sides were relaxed in r²SCAN+rVV10 before its lowest atoms were held. For this record DFT relaxed all but the 41 held atoms of the slab's 105 (Hf₂₁F₈₄), in a periodic cell of 11.80 by 11.80 Å at 90° (1.39 nm²) that is 27.5 Å high.", "dft": "Plane-wave PAW DFT, with a cutoff of 570 eV (around which the plane waves fade out), the Γ point alone, Gaussian smearing of 0.02 eV and a dipole correction. Each gas is one molecule in a box, at the same cutoff. Structures were converged on r²SCAN+rVV10's own forces, to 0.03 eV/Å unless a doubt says otherwise, by our optimiser, in which a learned potential only chooses the next point. Each energy is then a single point with a search for lower electronic states, magnetic ones included. The values in HSE06-D3(BJ), rev-vdW-DF2, RPBE and ωB97M-V are such single points on r²SCAN+rVV10's structures, and not those methods' own minima or saddles. RPBE has no dispersion term, so can put a state that dispersion binds, as it does a large adsorbed molecule, far too high.", "search": "Paths were searched with the potential PET-MAD (PET-MAD-S 1.6, learned from r²SCAN without spin), with D3(BJ) added. From 28 choices of reacting atoms it relaxed 224 poses with the bonds half made, tried to climb from 44 of them to saddles, and drove the bonds from 20 other starts, and found 35 paths, repeats included. The choices were of these sorts: Zn goes to a terminal F of the same Hf atom; Zn goes to a bridging F of the same Hf atom; Zn goes to a bridging F that isn't bonded to that Hf atom; Zn goes to a terminal F that isn't bonded to that Hf atom. 5 of the lowest paths were then tried in DFT. The record gives one that runs downhill from the gas if there is one, and otherwise the lowest, preferring those without side reactions. Each saddle has a negative curvature in DFT, and was followed down on both sides. A lower path, or another reaction altogether, may exist. Any barrier between the gas and the path's start wasn't searched for in DFT. Where a path's products lie above its saddle, it was ranked mostly by their energy in the potential. The potential also searched for deeper bound states, from about 30 starts in which the ligand had already passed. In r²SCAN+rVV10, none had a rise to the products over 0.1 eV above the path's largest. DFT relaxed the adsorbed complex from a given start, which one of this case's own DFT runs had met and passed over.", "zero_point_terms": "They are harmonic, from the vibrations of 18 atoms at and around the reacting bonds, with all the others held. None is given for a value whose free molecule isn't wholly among those atoms.", "warnings": "The optimiser's points go through the program's interface for dynamics, which can warn of a trajectory's energy whenever the search jumps to an unrelated structure. A real change of electronic state at a given structure shows against its single point, and is then listed as a doubt."}, "known_errors": ["This sort missed our check against the temperatures at which chlorosilanes begin to exchange Cl for F on fluoride powders, which tests only an order. Over 14 cases, the path's highest point over the free reagent in r²SCAN+rVV10 put 16 of 22 like pairs (73%) in the measured order, where the mark was 75% and chance gives 50%. No other reagent or sort of surface was tested. Si(CH₃)₄, which doesn't react, lay above SiCl₄ on 5 of the 5 fluorides that have both values, where the mark was 5 of 6. No single step's measured barrier was found.", "A search with twice the effort and another seed led DFT to a highest saddle or a product over 0.1 eV lower in 8 of 28 repeated cases (by up to 1.19 eV), and to another sort of outcome in 3. On bare oxides alone, it found a lower one in 4 of 7. A finer k-mesh changed 14 cases' energies by 0.003 eV on average (0.4% of their mean size), and by at most 0.01.", "Molecules and crystals passed our check of the changes between like cases, against measured or tabulated enthalpies, which include the vibrations that these energies lack. r²SCAN+rVV10's mean errors, with their shares of the enthalpies' mean size, were 0.17 eV (5%) for 19 sublimations of halides, 0.10 eV (9%) for 13 gaseous dimers and adducts, 0.31 eV (33%) for 9 gas reactions that each exchange two to four F for Cl (half of it from InF₃ alone) and 0.33 eV (35%) for 4 reactions that form gaseous acetylacetonates. In the first two groups its values mostly lie above the enthalpies. On r²SCAN+rVV10's structures the four shares were 4, 8, 50 and 52% in HSE06-D3(BJ); 11, 10, 39 and 46% in rev-vdW-DF2; 43, 42, 41 and 53% in RPBE; 4, 5, 35 and 24% in ωB97M-V.", "Energies are electronic ones, extrapolated to no smearing, with no zero-point, thermal or entropy terms and no spin–orbit coupling. They hold for this slab and coverage, and the slab's size wasn't varied for this case."], "doubts": ["An amorphous surface has many unlike sites, and this is one site of one small model."], "reacting_bonds": {"site_and_mechanism": "Zn goes to a terminal F of the same Hf atom", "bonds_to_form": ["C107–Hf101", "Zn106–F58"], "bonds_to_break": ["Zn106–C107"], "bonds_free_to_break_or_stay": ["F58–Hf101"]}, "outcome": "One saddle was found on the path. The step's largest rise is from the adsorbed complex to the products apart.", "values": [{"quantity": "barrier", "definition": "The energy of the saddle less that of the adsorbed complex. The path itself starts 0.14 eV above the latter, and no barrier between those two was calculated.", "eV": {"r²SCAN+rVV10": 0.35, "HSE06-D3(BJ)": 0.38, "rev-vdW-DF2": 0.43, "RPBE": 0.52, "ωB97M-V": 0.33}, "agreement": "The slab's 4 methods with dispersion span 0.10 eV, or 29% of r²SCAN+rVV10's value.", "zero_point_term_to_add_eV": {"r²SCAN+rVV10": -0.03}}, {"quantity": "saddle's energy from the gas", "definition": "The energy of the saddle less that of the reactants apart. It's negative where the saddle lies below the gas's level.", "eV": {"r²SCAN+rVV10": -0.6, "HSE06-D3(BJ)": -0.47, "rev-vdW-DF2": -0.2, "RPBE": 0.82, "ωB97M-V": -0.55}, "agreement": "The slab's 4 methods with dispersion agree on the sign, and span 0.40 eV, or 67% of r²SCAN+rVV10's value. RPBE, without dispersion, has the opposite sign to r²SCAN+rVV10."}, {"quantity": "reverse barrier", "definition": "The energy of the saddle less that of the path's end.", "eV": {"r²SCAN+rVV10": 0.13, "HSE06-D3(BJ)": 0.19, "rev-vdW-DF2": 0.15, "RPBE": 0.22, "ωB97M-V": 0.16}, "agreement": "The slab's 4 methods with dispersion span 0.06 eV, or 46% of r²SCAN+rVV10's value.", "zero_point_term_to_add_eV": {"r²SCAN+rVV10": 0.0}}, {"quantity": "largest rise", "definition": "Each method's own largest rise from one state to a later one, between the reactants and the products, among the states that it calculated. In r²SCAN+rVV10 it's from the adsorbed complex to the products apart.", "eV": {"r²SCAN+rVV10": 1.87, "HSE06-D3(BJ)": 1.79, "rev-vdW-DF2": 1.61, "RPBE": 1.38, "ωB97M-V": 1.83}, "agreement": "The slab's 4 methods with dispersion span 0.26 eV, or 14% of r²SCAN+rVV10's value."}, {"quantity": "adsorption energy", "definition": "The energy of the adsorbed complex less that of the reactants apart. It's negative where the gas binds, before it reacts. Only places near the reacting sites were searched.", "eV": {"r²SCAN+rVV10": -0.95, "HSE06-D3(BJ)": -0.85, "rev-vdW-DF2": -0.63, "RPBE": 0.3, "ωB97M-V": -0.88}, "agreement": "The slab's 4 methods with dispersion agree on the sign, and span 0.32 eV, or 34% of r²SCAN+rVV10's value. RPBE, without dispersion, has the opposite sign to r²SCAN+rVV10."}, {"quantity": "reaction energy", "definition": "The energy of the products apart less that of the reactants apart. It's negative where the step releases energy. The surface after was relaxed from this path's end, and may not be in its lowest form.", "eV": {"r²SCAN+rVV10": 0.92, "HSE06-D3(BJ)": 0.94, "rev-vdW-DF2": 0.98, "RPBE": 1.38, "ωB97M-V": 0.95}, "agreement": "The slab's 4 methods with dispersion agree on the sign, and span 0.06 eV, or 7% of r²SCAN+rVV10's value. RPBE, without dispersion, has the same sign as r²SCAN+rVV10."}, {"quantity": "reaction energy before anything leaves", "definition": "The energy of the path's end less that of the reactants apart.", "eV": {"r²SCAN+rVV10": -0.73, "HSE06-D3(BJ)": -0.66, "rev-vdW-DF2": -0.35, "RPBE": 0.6, "ωB97M-V": -0.71}, "agreement": "The slab's 4 methods with dispersion agree on the sign, and span 0.38 eV, or 52% of r²SCAN+rVV10's value. RPBE, without dispersion, has the opposite sign to r²SCAN+rVV10."}, {"quantity": "desorption energy of what leaves", "definition": "The energy of the products apart less that of the path's end. It includes the surface's relaxation afterwards, and no barrier to it was searched for.", "eV": {"r²SCAN+rVV10": 1.66, "HSE06-D3(BJ)": 1.6, "rev-vdW-DF2": 1.33, "RPBE": 0.78, "ωB97M-V": 1.66}, "agreement": "The slab's 4 methods with dispersion agree on the sign, and span 0.33 eV, or 20% of r²SCAN+rVV10's value. RPBE, without dispersion, has the same sign as r²SCAN+rVV10."}], "rate_constants": {"about": "log₁₀ of rates in s⁻¹ over one saddle at one site, by harmonic transition-state theory. Each takes its method's energies, and r²SCAN+rVV10's quantum vibrations of the atoms that the zero-point terms cover, with those under 50 cm⁻¹ raised to that. The spread is that of the methods with dispersion. It isn't the whole error, since tunnelling, other paths, anharmonic motion and the other atoms' entropy are left out. None is given where a barrier is too low for the theory, or from a molecule that the method binds by under 3kT. They haven't been checked against measurements, and aren't rates of growth or etching.", "tables": [{"of": "From the adsorbed complex over the saddle. The molecule can desorb instead, so this doesn't rank gases by how readily they react. The products lie above this saddle, so the whole step can be far slower.", "rates": [{"celsius": 150, "log10_per_second": {"r²SCAN+rVV10": 8.6, "HSE06-D3(BJ)": 8.3, "rev-vdW-DF2": 7.7, "RPBE": null, "ωB97M-V": 8.9}, "spread_in_decades": 1.2}, {"celsius": 250, "log10_per_second": {"r²SCAN+rVV10": 9.4, "HSE06-D3(BJ)": 9.1, "rev-vdW-DF2": 8.6, "RPBE": null, "ωB97M-V": 9.6}, "spread_in_decades": 1.0}, {"celsius": 350, "log10_per_second": {"r²SCAN+rVV10": 9.9, "HSE06-D3(BJ)": 9.7, "rev-vdW-DF2": 9.2, "RPBE": null, "ωB97M-V": 10.1}, "spread_in_decades": 0.9}]}, {"of": "Backwards from the path's end over the saddle. The molecule can desorb instead, so this doesn't rank gases by how readily they react.", "rates": [{"celsius": 150, "log10_per_second": {"r²SCAN+rVV10": 10.6, "HSE06-D3(BJ)": 9.9, "rev-vdW-DF2": 10.3, "RPBE": 9.5, "ωB97M-V": 10.2}, "spread_in_decades": 0.7}, {"celsius": 250, "log10_per_second": {"r²SCAN+rVV10": 10.9, "HSE06-D3(BJ)": 10.3, "rev-vdW-DF2": 10.7, "RPBE": 10.0, "ωB97M-V": 10.6}, "spread_in_decades": 0.6}, {"celsius": 350, "log10_per_second": {"r²SCAN+rVV10": 11.1, "HSE06-D3(BJ)": 10.6, "rev-vdW-DF2": 10.9, "RPBE": 10.4, "ωB97M-V": 10.8}, "spread_in_decades": 0.5}]}]}, "states": {"about": "All of these are r²SCAN+rVV10's, unless a key names another method. An atom's number is its place in the cell, and a bonded neighbour is any atom within about 1.3 times the sum of the covalent radii, which at a saddle can be a mere contact. Energies count from the surface before the step, with any arriving gas far away. An imaginary wavenumber is from DFT's curvature along a direction that the optimiser's model gave, so its size is a lower limit. Stiff vibrations are the harmonic ones above 1300 cm⁻¹, of the atoms around the reacting bonds alone. A slab's gap and edges are those of the whole thin slab at its k-points, surface states and underside included, so they aren't the material's own. Where a molecule has no bound empty level, its LUMO is a state of its box. The dipole is the whole cell's, and is positive where its positive end is on top.", "in_order": [{"state": "the surface before the step", "is": "a minimum", "lengths_Å": {"F58–Hf101": 1.88}, "bonded_neighbours_Å": {"F58": "Hf101 1.88", "Hf101": "F58 1.88, F29 1.88, F81 2.06, F43 2.08, F40 2.08, F64 2.14"}, "bader_charges_e": {"F58": -0.68, "Hf101": 2.89}, "gap_eV": {"r²SCAN+rVV10": 6.51, "HSE06-D3(BJ)": 8.09}, "band_edges_from_the_vacuum_eV": {"r²SCAN+rVV10": {"highest_filled": -10.42, "lowest_empty": -3.9}, "HSE06-D3(BJ)": {"highest_filled": -11.54, "lowest_empty": -3.45}}, "dipole_e_Å": 0.31}, {"state": "the arriving gas", "is": "a molecule of ZnC₄H₁₀", "lengths_Å": {"Zn106–C107": 1.93}, "bonded_neighbours_Å": {"Zn106": "C107 1.93, C114 1.93", "C107": "H109 1.10, H110 1.10, C108 1.53, Zn106 1.93"}, "bader_charges_e": {"Zn106": 0.78, "C107": -0.31}, "homo_lumo_gap_eV": {"r²SCAN+rVV10": 5.2, "HSE06-D3(BJ)": 5.56}}, {"state": "the adsorbed complex", "is": "a minimum off the path, the lowest that was found with the gas whole, which may lie at another site", "energy_eV": -0.95, "lengths_Å": {"Zn106–C107": 2.02, "C107–Hf101": 2.48, "Zn106–Hf101": 2.95}, "bonded_neighbours_Å": {"Hf101": "F58 1.90, F29 1.94, F64 2.09, F43 2.10, F81 2.14, F40 2.22, H109 2.23, C107 2.48", "Zn106": "C114 1.92, C107 2.02, F29 2.26", "C107": "H110 1.10, H109 1.11, C108 1.53, Zn106 2.02, Hf101 2.48"}, "bader_charges_e": {"Hf101": 2.82, "Zn106": 0.89, "C107": -0.48, "sum over the atoms from the gas": 0.21}, "gap_eV": {"r²SCAN+rVV10": 3.64, "HSE06-D3(BJ)": 4.59}, "dipole_e_Å": 0.9, "other_bonds_since_the_reactants": "F29–Zn106 and Hf101–H109 formed"}, {"state": "the path's start", "is": "a minimum", "energy_eV": -0.82, "lengths_Å": {"C107–Hf101": 2.5, "Zn106–F58": 2.48, "Zn106–C107": 2.02, "F58–Hf101": 1.94}, "bonded_neighbours_Å": {"F58": "Hf101 1.94", "Hf101": "F29 1.91, F58 1.94, F43 2.10, F64 2.11, F81 2.14, F40 2.19, H109 2.25, C107 2.50", "Zn106": "C114 1.92, C107 2.02", "C107": "H110 1.09, H109 1.11, C108 1.55, Zn106 2.02, Hf101 2.50"}, "bader_charges_e": {"F58": -0.72, "Hf101": 2.83, "Zn106": 0.89, "C107": -0.46, "sum over the atoms from the gas": 0.2}, "gap_eV": {"r²SCAN+rVV10": 3.67, "HSE06-D3(BJ)": 4.63}, "dipole_e_Å": 0.93, "other_bonds_since_the_reactants": "Hf101–H109 formed"}, {"state": "the saddle", "is": "a saddle", "energy_eV": -0.6, "lengths_Å": {"C107–Hf101": 2.28, "Zn106–F58": 1.94, "Zn106–C107": 2.5, "F58–Hf101": 2.05}, "angles_deg": {"Zn106–C107–Hf101": 78, "F58–Hf101–C107": 79, "C107–Zn106–F58": 75, "Hf101–F58–Zn106": 98}, "imaginary_wavenumber_per_cm": 67, "bonded_neighbours_Å": {"F58": "Zn106 1.94, Hf101 2.05", "Hf101": "F29 1.89, F58 2.05, F64 2.12, F43 2.13, F81 2.18, F40 2.19, C107 2.28", "Zn106": "C114 1.92, C108 2.43, F58 1.94", "C107": "H110 1.09, H109 1.11, C108 1.54, Hf101 2.28"}, "bader_charges_e": {"F58": -0.74, "Hf101": 2.79, "Zn106": 1.02, "C107": -0.5}, "gap_eV": {"r²SCAN+rVV10": 3.61, "HSE06-D3(BJ)": 4.62}, "dipole_e_Å": 0.91, "other_bonds_since_the_reactants": "Zn106–C108 formed"}, {"state": "the path's end", "is": "a minimum", "energy_eV": -0.73, "lengths_Å": {"C107–Hf101": 2.22, "Zn106–F58": 1.91, "Zn106–C107": 3.49, "F58–Hf101": 2.06}, "bonded_neighbours_Å": {"F58": "Zn106 1.91, Hf101 2.06", "Hf101": "F29 1.89, F58 2.06, F64 2.13, F43 2.15, F40 2.20, F81 2.25, C107 2.22", "Zn106": "F58 1.91, F46 2.15, C114 1.92", "C107": "H110 1.10, H109 1.10, C108 1.53, Hf101 2.22"}, "bader_charges_e": {"F58": -0.74, "Hf101": 2.76, "Zn106": 1.05, "C107": -0.44}, "gap_eV": {"r²SCAN+rVV10": 3.23, "HSE06-D3(BJ)": 4.29}, "dipole_e_Å": 0.87, "other_bonds_since_the_reactants": "F46–Zn106 formed"}, {"state": "the surface after the step", "is": "a minimum", "lengths_Å": {"C107–Hf101": 2.16}, "bonded_neighbours_Å": {"Hf101": "F29 1.88, F43 2.08, F40 2.13, F64 2.14, F81 2.15, C107 2.16, C108 2.58, H111 2.20", "C107": "H109 1.09, H110 1.09, C108 1.52, Hf101 2.16"}, "bader_charges_e": {"Hf101": 2.69, "C107": -0.43}, "gap_eV": {"r²SCAN+rVV10": 3.45, "HSE06-D3(BJ)": 4.52}, "band_edges_from_the_vacuum_eV": {"r²SCAN+rVV10": {"highest_filled": -6.9, "lowest_empty": -3.46}, "HSE06-D3(BJ)": {"highest_filled": -7.53, "lowest_empty": -3.0}}, "dipole_e_Å": 0.56, "other_bonds_since_the_reactants": "Hf101–C108 and Hf101–H111 formed"}, {"state": "the leaving gas", "is": "a molecule of ZnC₂H₅F", "lengths_Å": {"Zn106–F58": 1.74}, "stiff_vibrations_per_cm": [1449, 3026, 3067], "bonded_neighbours_Å": {"F58": "Zn106 1.74", "Zn106": "F58 1.74, C114 1.90"}, "bader_charges_e": {"F58": -0.72, "Zn106": 0.99}, "homo_lumo_gap_eV": {"r²SCAN+rVV10": 6.21, "HSE06-D3(BJ)": 6.72}}]}, "structures": {"about": "Positions in Å of the reacting groups and the atoms that hold them, with the vacuum along +z. The minima and saddles are r²SCAN+rVV10's. The slab is periodic in its plane, so two bonded atoms may be printed a cell apart.", "the path's start": "F29 11.27 6.02 16.45; F40 10.19 8.55 15.67; F43 10.96 7.22 13.78; F46 7.12 2.34 16.69; F58 8.59 4.92 15.59; F64 8.48 7.10 13.80; F81 10.61 4.85 14.13; Hf101 9.78 6.43 15.32; Zn106 9.22 5.42 17.94; C107 8.38 7.13 17.26; C108 7.05 6.72 17.95; H109 8.04 7.50 16.27; H110 8.81 8.01 17.75; H111 7.19 6.50 19.01; H112 6.60 5.84 17.48; H113 6.32 7.53 17.88; C114 9.72 3.87 18.95; C115 10.85 4.09 19.97; H116 10.01 3.12 18.21; H117 8.82 3.48 19.44; H118 10.56 4.81 20.74; H119 11.75 4.47 19.49; H120 11.11 3.16 20.47", "the saddle": "F29 11.25 5.94 16.45; F40 10.23 8.55 15.71; F43 10.96 7.26 13.80; F46 7.18 2.52 16.60; F58 8.58 4.77 15.49; F64 8.48 7.04 13.80; F81 10.60 4.85 14.11; Hf101 9.78 6.43 15.36; Zn106 8.61 4.55 17.42; C107 8.38 7.02 17.07; C108 7.13 6.44 17.75; H109 7.99 7.76 16.34; H110 8.95 7.63 17.78; H111 7.34 6.06 18.75; H112 6.63 5.65 17.16; H113 6.35 7.20 17.87; C114 9.28 3.77 19.04; C115 10.10 4.76 19.87; H116 9.88 2.90 18.76; H117 8.42 3.40 19.60; H118 9.51 5.63 20.16; H119 10.97 5.12 19.32; H120 10.46 4.29 20.79", "the path's end": "F29 11.18 5.93 16.57; F40 10.26 8.59 15.71; F43 10.98 7.27 13.83; F46 7.20 2.52 16.57; F58 8.70 4.73 15.65; F64 8.49 6.98 13.80; F81 10.61 4.84 14.11; Hf101 9.77 6.47 15.42; Zn106 8.88 3.69 17.24; C107 8.37 7.13 17.01; C108 7.53 6.13 17.81; H109 7.69 7.83 16.51; H110 8.95 7.75 17.70; H111 8.18 5.47 18.42; H112 6.89 5.52 17.17; H113 6.87 6.61 18.54; C114 9.87 2.89 18.68; C115 10.61 3.90 19.56; H116 10.57 2.18 18.23; H117 9.16 2.30 19.26; H118 9.93 4.60 20.04; H119 11.32 4.49 18.98; H120 11.17 3.39 20.35"}, "run_times": ["search for a molecule's low forms with the learned potential OrbMol-v2, 2 runs (9 to 15 atoms): 17 to 43 s each on 8 vCPUs (AMD EPYC, Intel Xeon).", "search for the step's paths with the learned potential PET-MAD and D3(BJ) (120 atoms): 7,544 s on 16 vCPUs (AMD EPYC).", "r²SCAN+rVV10 relaxation, with the learned potential PET-MAD choosing the steps, 16 runs (105 to 120 atoms): 44 to 826 s each on 16 vCPUs (AMD EPYC, AMD EPYC 9755, Intel Xeon, Intel Xeon 6975P-C, Intel Xeon Platinum 8488C).", "r²SCAN+rVV10 single point, with a search for lower electronic states, 19 runs (105 to 120 atoms): 84 to 461 s each on 16 vCPUs (AMD EPYC, AMD EPYC 9755, Intel Xeon, Intel Xeon 6975P-C, Intel Xeon Platinum 8259CL, Intel Xeon Platinum 8488C).", "r²SCAN+rVV10 relaxation of a molecule in the DFT code, with the learned potential PET-MAD choosing the steps, 3 runs (9 to 15 atoms): 20 to 74 s each on 8 vCPUs (AMD EPYC, AMD EPYC 9755, Intel Xeon).", "r²SCAN+rVV10 single point of a molecule in the DFT code, with a search for lower electronic states, 5 runs (9 to 15 atoms): 27 to 74 s each on 8 vCPUs (AMD EPYC, AMD EPYC 9755, Intel Xeon).", "r²SCAN+rVV10 search for saddles and their ends in the DFT code, with the learned potential PET-MAD choosing the steps (120 atoms): 2,149 s on 16 vCPUs (AMD EPYC).", "rev-vdW-DF2 single point of a molecule in the DFT code, with a search for lower electronic states, 4 runs (9 to 15 atoms): 20 to 61 s each on 8 vCPUs (AMD EPYC, Intel Xeon).", "RPBE single point of a molecule in the DFT code, with a search for lower electronic states, 4 runs (9 to 15 atoms): 16 to 46 s each on 8 vCPUs (AMD EPYC, Intel Xeon).", "HSE06-D3(BJ) single point of a molecule in the DFT code, with a search for lower electronic states, 2 runs (9 to 15 atoms): 29 to 109 s each on 8 vCPUs (AMD EPYC, Intel Xeon).", "ωB97M-V single point of a molecule in the DFT code, with a search for lower electronic states, 2 runs (9 to 15 atoms): 71 to 236 s each on 8 vCPUs (AMD EPYC, Intel Xeon).", "rev-vdW-DF2 single point, with a search for lower electronic states, 4 runs (105 to 120 atoms): 50 to 145 s each on 16 vCPUs (AMD EPYC, AMD EPYC 9755).", "RPBE single point, with a search for lower electronic states, 4 runs (105 to 120 atoms): 32 to 153 s each on 16 vCPUs (AMD EPYC, Intel Xeon, Intel Xeon Platinum 8488C).", "HSE06-D3(BJ) single point, with a search for lower electronic states, 2 runs (105 atoms): 20 to 21 s each on one H200.", "ωB97M-V single point, with a search for lower electronic states, 2 runs (105 atoms): 39 to 47 s each on one H200.", "rev-vdW-DF2 single points on 4 structures in the DFT code, with a search for lower electronic states (120 atoms): 486 s on 16 vCPUs (AMD EPYC 9755).", "RPBE single points on 4 structures in the DFT code, with a search for lower electronic states (120 atoms): 320 s on 16 vCPUs (Intel Xeon 6975P-C).", "HSE06-D3(BJ) single points on 4 structures in the DFT code, with a search for lower electronic states (120 atoms): 105 s on one H100.", "ωB97M-V single points on 4 structures in the DFT code, with a search for lower electronic states (120 atoms): 205 s on one H100.", "r²SCAN+rVV10 force constants by finite differences in the DFT code, 6 runs (105 to 120 atoms): 620 to 2,660 s each on 16 vCPUs (AMD EPYC, AMD EPYC 9755).", "r²SCAN+rVV10 force constants by finite differences in the DFT code, 2 runs (9 to 15 atoms): 117 to 978 s each on 8 vCPUs (AMD EPYC, Intel Xeon).", "search for bound states with the learned potential PET-MAD and D3(BJ), 2 runs (120 atoms): 463 to 636 s each on 16 vCPUs (AMD EPYC).", "HSE06-D3(BJ) single point, with a search for lower electronic states (120 atoms): 23 s on one H100.", "ωB97M-V single point, with a search for lower electronic states, 2 runs (111 to 120 atoms): 58 to 72 s each on one H100.", "search for low forms with the learned potential PET-MAD and D3(BJ) (111 atoms): 1,200 s on 16 vCPUs (Intel Xeon).", "HSE06-D3(BJ) single point, with a search for lower electronic states (111 atoms): 1,350 s on 16 vCPUs (Intel Xeon).", "a run of the DFT code that needed more memory (111 atoms): 1,262 s on 16 vCPUs (Intel Xeon).", "r²SCAN+rVV10 relaxation of a molecule in the DFT code, with the learned potential OrbMol-v2 choosing the steps, 2 runs (9 to 15 atoms): 21 s each on 16 vCPUs (AMD EPYC).", "HSE06-D3(BJ) single point of a molecule in the DFT code, with a search for lower electronic states, 2 runs (9 to 15 atoms): 10 to 13 s each on one H200.", "ωB97M-V single point of a molecule in the DFT code, with a search for lower electronic states, 2 runs (9 to 15 atoms): 15 to 20 s each on one H200."]}